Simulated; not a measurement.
{"formula": "BaCu2HfS4", "space_group": "I222", "property": "large polarons", "method": {"name": "r²SCAN, by Fröhlich's model and Feynman's solution of it, from the band masses, the Born charges and the vibrations at Γ", "program": "dft", "known_error": "In our tests on six simple semiconductors and halides, the electrons' coupling lay within 20% of the value that follows from measurements in five (listed by Devreese, arXiv:cond-mat/0004497) and was half of it in CuCl (whose measured phonon we took from memory), and holes, edges of d or f bands and compounds of Pb, Bi or Po weren't tested."}, "notes": ["Spin–orbit coupling is left out. Where an edge is made of the levels of Hf, other than s levels, it can change that carrier's mass severalfold, and the other values change with the mass.", "Masses are in electron masses, at the polar phonons' energy from each band edge, and α is the Fröhlich coupling. The model leaves out short-range forces, which can trap a carrier whatever its α.", "Here k is in the reciprocal vectors of the cell that is given.", "The remaining notes are on the crystal's structure and ground state.", "r²SCAN puts Cu's and Ag's filled d levels too high, so such a compound's gap is typically 0.6 to 1.1 eV too narrow, and can close."], "caution": "Some of these results are doubtful; see the notes after them.", "structure": {"cell": {"a": 6.151, "b": 7.516, "c": 8.329}, "sites": [["Ba", "2a", 0, 0, 0], ["Cu", "4j", 0, 0.5, 0.1496], ["Hf", "2c", 0, 0, 0.5], ["S", "8k", 0.2227, 0.1786, 0.326]], "relaxed_in": "r²SCAN", "starting_structure": "a calculated one from the Alexandria database"}, "values": {"electron_frohlich_coupling": null, "electron_polaron_binding_meV": null, "electron_polaron_mass_m_e": null, "hole_frohlich_coupling": null, "hole_polaron_binding_meV": null, "hole_polaron_mass_m_e": null, "mean_longitudinal_polar_phonon_meV": null}, "ground_state": {"method": "r²SCAN", "program": "dft", "energy_above_hull_meV_per_atom": 83, "magnetic_order": "none"}, "notes_on_the_results": {"notes": ["A polar vibration is so soft that the coupling depends on small errors in the forces. The lowest polar one lies at 29 cm⁻¹, and its kinetic energy is 91% Cu. Adding (2.5 meV)² to the square of each vibration's energy changes the coupling by more than our limit of 8%.", "ε∞ is 5.89 and ε₀ is 13.0, and 1/ε∞ − 1/ε₀, as a mean over directions, is 0.0921. The longitudinal polar modes that screen most lie between 5 and 46 meV. One mean stands for them only roughly. Of all this, only ε∞ counts as a value.", "Electrons, at a point near k = (0, 0.3, 0): the conductivity mass is 0.85, and α uses ⟨√m⟩² = 0.91. Summed over the polar modes, α is 2.85, and with a mean phonon of 16 meV the length √(ħ/2mω) is 16.3 Å. The polaron is bound by 46.9 meV, and its mass is 1.6. By direction and band, the masses run from about 0.55 to 1.8 or more, so one mass stands for them only roughly. None of these numbers for the electrons counts as a value, since they rest on that soft vibration, and since in r²SCAN another valley at a point near k = (0.7, 0, 0), or a flat stretch of the band, lies within 0.05 eV of their edge, and the model leaves that out.", "Holes, at the zone-boundary point k = (0, 0, 1): the conductivity mass is 0.64, and α uses ⟨√m⟩² = 0.69. Summed over the polar modes, α is 2.46, and with a mean phonon of 16 meV the length √(ħ/2mω) is 18.7 Å. The polaron is bound by 40.1 meV, and its mass is 1.1. By direction and band, the masses run from about 0.47 to 1.6 or more, so one mass stands for them only roughly. None of these numbers for the holes counts as a value, since they rest on that soft vibration."]}, "run_times": {"this_property": ["r²SCAN DFPT Γ-point phonons, permittivity and Born charges with their ground state (8 atoms, 96 k-points, further k-points of its own for the field's response): 28 s on 16 vCPUs (AMD EPYC).", "r²SCAN DFPT Γ-point phonons with their ground state (8 atoms, 320 k-points): 69 s on 16 vCPUs (Intel Xeon).", "r²SCAN single point with band energies, 5 runs (8 atoms, 45 k-points): from 9 s (bands at 1 k-point) to 38 s (bands at 99 k-points) on 4 vCPUs (Intel Xeon), summing to 1.7 min.", "Together these used 33 vCPU-minutes."]}}